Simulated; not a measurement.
{"formula": "C14H16N14Zn", "space_group": "C2/m", "property": "electric field gradients and quadrupole couplings", "method": {"name": "r²SCAN+rVV10", "program": "dft", "known_error": "In our tests on 74 crystals, 83 quadrupole couplings of various elements lay typically 10% from the measured ones, and within 25% four times in five, though small ones can be far off."}, "notes": ["The gradients are for atoms at rest. Vzz is the tensor's principal value of largest size. A coupling is the size of eQVzz/h, for the isotope's tabulated quadrupole moment Q (Stone, IAEA, INDC(NDS)-0833, 2021). A site's number counts its element's sites in the structure's order.", "Our tests had no ²H, and no ¹⁴N in a molecule. Where water or a CH₃, NH₃ or NH₄ group turns, a measured coupling is an average, and can be far smaller.", "The remaining notes are on the crystal's structure and ground state.", "r²SCAN makes azides too stable beside N₂. So an azide can seem stable though the real one would release energy by giving off N₂.", "The gap in r²SCAN+rVV10 is typically 20 to 30% too narrow, by our tests."], "caution": "Some of these results are doubtful; see the notes after them.", "values": {"sites": {"Zn": {"Vzz_1e21_V_per_m2": 2.23, "asymmetry": 0.46, "isotope": "67Zn", "quadrupole_coupling_size_MHz": 6.57, "highest_NQR_line_MHz": 1.9}, "C1": {"Vzz_1e21_V_per_m2": -3.99, "asymmetry": 0.8}, "C2": {"Vzz_1e21_V_per_m2": -2.27, "asymmetry": 0.16}, "C3": {"Vzz_1e21_V_per_m2": -1.92, "asymmetry": 0.26}, "C4": {"Vzz_1e21_V_per_m2": -2.67, "asymmetry": 0.48}, "N1": {"Vzz_1e21_V_per_m2": 5.16, "asymmetry": 0.09, "Vzz_axis": "towards a neighbouring N", "isotope": "14N", "quadrupole_coupling_size_MHz": 2.55, "highest_NQR_line_MHz": 1.97}, "N2": {"Vzz_1e21_V_per_m2": -1.19, "asymmetry": 0.1, "Vzz_axis": "towards a neighbouring N", "isotope": "14N", "quadrupole_coupling_size_MHz": 0.586, "highest_NQR_line_MHz": 0.455}, "N3": {"Vzz_1e21_V_per_m2": 3.27, "asymmetry": 0.51, "Vzz_axis": "towards a neighbouring N", "isotope": "14N", "quadrupole_coupling_size_MHz": 1.62, "highest_NQR_line_MHz": 1.42}, "N4": {"Vzz_1e21_V_per_m2": -6.02, "asymmetry": 0.26, "Vzz_axis": "at 52° to its shortest bond (to C)", "isotope": "14N", "quadrupole_coupling_size_MHz": 2.97, "highest_NQR_line_MHz": 2.42}, "N5": {"Vzz_1e21_V_per_m2": -5.27, "asymmetry": 0.21, "Vzz_axis": "at 89° to its shortest bond (to C)", "isotope": "14N", "quadrupole_coupling_size_MHz": 2.61, "highest_NQR_line_MHz": 2.09}, "H1": {"Vzz_1e21_V_per_m2": 2.63, "asymmetry": 0.07, "isotope": "2H", "quadrupole_coupling_size_MHz": 0.181, "highest_NQR_line_MHz": 0.139}, "H2": {"Vzz_1e21_V_per_m2": 2.44, "asymmetry": 0.06, "isotope": "2H", "quadrupole_coupling_size_MHz": 0.169, "highest_NQR_line_MHz": 0.129}, "H3": {"Vzz_1e21_V_per_m2": 2.9, "asymmetry": 0.07, "isotope": "2H", "quadrupole_coupling_size_MHz": 0.201, "highest_NQR_line_MHz": 0.154}, "H4": {"Vzz_1e21_V_per_m2": 2.9, "asymmetry": 0.1, "isotope": "2H", "quadrupole_coupling_size_MHz": 0.201, "highest_NQR_line_MHz": 0.156}, "H5": {"Vzz_1e21_V_per_m2": 2.77, "asymmetry": 0.11, "isotope": "2H", "quadrupole_coupling_size_MHz": 0.192, "highest_NQR_line_MHz": 0.149}}}, "structure": {"cell": {"a": 16.014, "b": 9.037, "c": 6.915, "beta": 109.72}, "sites": [["Zn", "2a", 0, 0, 0], ["C", "4i", 0.2841, 0, 0.9599], ["C", "8j", 0.0943, 0.192, 0.7516], ["C", "8j", 0.1243, 0.2786, 0.0586], ["C", "8j", 0.1466, 0.3131, 0.7639], ["N", "4i", 0.0783, 0, 0.3205], ["N", "4i", 0.1566, 0, 0.3883], ["N", "4i", 0.234, 0, 0.4602], ["N", "8j", 0.0812, 0.171, 0.9364], ["N", "8j", 0.1651, 0.3674, 0.9599], ["H", "4i", 0.2252, 0, 1.005], ["H", "4i", 0.265, 0, 0.7928], ["H", "8j", 0.0658, 0.1196, 0.6225], ["H", "8j", 0.1286, 0.2956, 0.2162], ["H", "8j", 0.174, 0.3641, 0.6572]], "relaxed_in": "r²SCAN+rVV10", "starting_structure": "a measured one from the Crystallography Open Database"}, "ground_state": {"method": "r²SCAN+rVV10", "program": "dft", "energy_above_hull_meV_per_atom": 251, "magnetic_order": "none"}, "notes_on_the_results": {"notes": ["By Löwdin's projections, N1's p orbital along the axis of Vzz holds 1.20 electrons, and the two across it 1.39 each on average; N4's p orbital along the axis of Vzz holds 1.56 electrons, and the two across it 1.21 each on average; N5's p orbital along the axis of Vzz holds 1.47 electrons, and the two across it 1.19 each on average. These counts move charge from anions to cations, so they compare only between sites with like neighbours, and to about 0.03 electron. In our tests such counts followed large changes of a gradient, but not always those of about 10%.", "Where the asymmetry is near 1, Vzz's sign and axis say little."]}, "run_times": {"this_property": ["r²SCAN+rVV10 single point with electric field gradients (45 atoms, 80 k-points): 15 s on 16 vCPUs (AMD EPYC).", "r²SCAN+rVV10 single point (45 atoms, 80 k-points): 21 s on 16 vCPUs (AMD EPYC).", "Together these used 9.6 vCPU-minutes."]}}